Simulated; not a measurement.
{"step": "AlHCl2* → AlCl2* + H*", "face": "D0₂₃-ZrAl₃(110)", "about": "Part of a network of reactions for the thermal atomic layer deposition of ZrAl3 on itself. The slab was cut from the crystal at rev-vdW-DF2's lattice (a = 4.007, c = 17.296 Å), and is 8.6 Å thick, with its lowest 57% of atoms held and Al outermost. In rev-vdW-DF2 it had the lowest surface energy of 26 endings of 5 low-index faces that aren't polar, each in its smallest cell, at chemical potentials midway between those of the film's equilibria with its two neighbouring solids. In rev-vdW-DF2's tests of this slab with Cl, CO and an adatom, a finer k-mesh than the energies' moved an energy of adsorption by up to 0.03 eV (1.9%), a wider cell (where the site was the same) by 0.01 eV (0.7%), and more held layers by 0.05 eV (3.6%), where the percentages are of those energies' mean size. The film is taken to be this form of the crystal, though it may grow in another, or be amorphous.", "method": "Plane-wave PAW DFT in our DFT code. rev-vdW-DF2 made the structures and vibrations, from starts that learned potentials proposed, and r²SCAN+rVV10, optB88-vdW and RPBE are single points on those structures. optB88-vdW is close kin to rev-vdW-DF2, so their agreement shows little, and RPBE has no dispersion, so it binds large fragments too weakly. A star marks what is adsorbed. Each fragment is alone in its cell on a clean face, where a film that grows is crowded and rough. Energies are electronic, with no zero-point energy unless they say so. The slab is Al66Zr18, with its lowest 48 atoms held, in a cell of 1.47 nm² by 25 Å, with a dipole correction. Its k-mesh is 2×2 shifted for structures and 3×3 shifted for energies, which are extrapolated from a Gaussian smearing of 0.2 eV. Each energy had a search for lower electronic states. rev-vdW-DF2's also tested for a magnet, and the other methods have spin only where it found one. Wavenumbers are with the slab held still, so by the reduced mass the stretch of a bond to one of its atoms is too low, by up to about half where that atom is much the lighter. Reactants and products are each at their lowest found, and apart, from runs that aren't among those timed here. Free molecules and solids were relaxed in rev-vdW-DF2 too, in cells and meshes of their own, and each method has one cutoff for them and the slab. Atoms count as bonded within 1.22 times the sum of their covalent radii plus 0.1 Å, and hollows of different stacking aren't told apart.", "search": "The learned potential PET-MAD began 18 scans and 40 guesses with the bonds half made, and refined the lowest, which it also tried at 24 other places. Another learned potential climbed from 32 copies of the lowest tops. DFT tried 3 of the lowest paths, and a lower one may exist. Moves between sites and conformers are taken to be faster than the step. One calculator jumped between all these structures, which is the likely cause of any warning on its trajectory's energy.", "known_errors": ["Against 15 barriers of small molecules on Ru, Rh, Ir and NiAl, derived from measurements (three are those of functionals that match molecular beams, one of them RPBE), the mean absolute error was 0.41 eV (46% of the mean size) in rev-vdW-DF2, 0.50 (55%) in r²SCAN+rVV10, 0.35 (39%) in optB88-vdW and 0.16 (18%) in RPBE. On average rev-vdW-DF2 put the 7 from the gas 0.56 eV (77%) too low, the 5 splittings on the surface 0.29 eV (31%) too low and the 3 recombinations 0.28 eV (22%) too high. In rev-vdW-DF2, 29 differences between them of over 0.2 eV (0.87 on average) were 58% off, and 86% had the right sign. So rev-vdW-DF2 missed our pass mark (0.2 eV and 25%, with differences under 50% off and 85% right in sign). RPBE met it. Trends between faces are barely tested. No measured case had a halogen, a precursor or a large ligand, or was on Mo or a silicide.", "In all 26 whole reactions that were checked against tabulated enthalpies (of metal halides, carbonyls and RuO₄), all four methods put the way from the gaseous precursor to the film too far uphill, by a mean 1.6 to 1.9 eV a molecule (47% to 57% of the mean size). Their spread doesn't show this error, and how it's shared among the steps is unknown.", "A random 162 steps were searched again on PET-MAD alone, about three times as hard and from another seed. In rev-vdW-DF2 its top was over 0.1 eV lower (about 14% of a typical barrier) in 24, and that much higher in 11. Only 10 of the lower ones were converged saddles that lead to the products, and those were at most 0.5 eV lower.", "As a test of the program alone, VASP made r²SCAN+rVV10 single points on the same structures for 1099 steps of smaller fragments without spin. Its barriers differed from our DFT code's by a mean 0.004 eV (0.6% of their mean size), and by at most 0.03."], "outcome": "The top is a saddle that was converged on DFT's forces, with a negative curvature along its mode. DFT relaxations from its two sides gave the structures before and after it. Those could stop at 0.05 eV/Å, so either may be a shelf and no true minimum.", "top_above_the_reactants_eV": {"rev-vdW-DF2": 0.3, "r²SCAN+rVV10": 0.37, "optB88-vdW": 0.31, "RPBE": 0.28, "range": "0.09 eV, 29% of their mean size (0.07 eV without RPBE)"}, "top_above_the_free_molecule_eV": {"rev-vdW-DF2": -1.86, "r²SCAN+rVV10": -1.97, "optB88-vdW": -1.8, "RPBE": -1.22, "range": "0.75 eV, 44% of their mean size (0.17 eV without RPBE)", "signs": "agree"}, "reaction_energy_eV": {"rev-vdW-DF2": 0.14, "r²SCAN+rVV10": 0.2, "optB88-vdW": 0.17, "RPBE": 0.11, "range": "0.09 eV, 58% of their mean size (0.06 eV without RPBE)", "signs": "agree"}, "rates": {"about": "By transition-state theory, at kT/h over the highest in free energy of the top and the two sides, with no tunnelling, diffusion or count of equivalent paths. Where two fragments meet, a constant is per site, and is to be multiplied by both coverages. The adsorbate's atoms vibrate harmonically on a rigid slab, with imaginary modes and those under 50 cm⁻¹ raised to that, which understates the entropy of what is loosely bound.", "°C": [200, 300, 400], "forward": {"rev-vdW-DF2_zero_point_change_to_the_top_eV": -0.06, "rev-vdW-DF2_prefactor_over_the_top_at_300_°C_per_s": "2.3e+13", "log10_rate_constant_per_s": {"rev-vdW-DF2": [10.7, 11.2, 11.6], "r²SCAN+rVV10": [9.9, 10.6, 11.1], "optB88-vdW": [10.6, 11.2, 11.6], "RPBE": [11.0, 11.5, 11.8], "range": [1.1, 0.9, 0.7], "range_without_RPBE": [0.8, 0.6, 0.5]}}, "backward": {"rev-vdW-DF2_zero_point_change_to_the_top_eV": -0.03, "rev-vdW-DF2_prefactor_over_the_top_at_300_°C_per_s": "9.2e+12", "log10_rate_constant_per_s": {"rev-vdW-DF2": [11.5, 11.8, 12.0], "r²SCAN+rVV10": [11.4, 11.7, 11.9], "optB88-vdW": [11.7, 12.0, 12.2], "RPBE": [11.4, 11.7, 11.9], "range": [0.3, 0.3, 0.3], "range_without_RPBE": [0.3, 0.3, 0.3]}}, "from_the_gas": {"about": "Of an ideal gas that is trapped at every collision, and then either leaves or takes this step, on 15 sites a nm².", "collisions_per_site_and_s_at_10_Pa": [8100.0, 7400.0, 6800.0], "log10_chance_per_collision": {"rev-vdW-DF2": [0.0, 0.0, 0.0], "r²SCAN+rVV10": [0.0, 0.0, 0.0], "optB88-vdW": [0.0, 0.0, 0.0], "RPBE": [0.0, 0.0, 0.0], "range": [0.0, 0.0, 0.0], "range_without_RPBE": [0.0, 0.0, 0.0]}}}, "in_rev-vdW-DF2": {"apart": {"AlHCl2*": "Al to 3 Al and 1 Zr; Cl to 1 Al (×2); H to 1 Al", "AlCl2*": "Al to 4 Al and 1 Zr; Cl to 1 Al", "H*": "H to 2 Al"}, "along_the_path": {"before": {"eV_against_the_top_on_the_structures_mesh": -0.29, "parting_Al1–H4_Å": 1.8, "bonded": "Al to 3 Al and 1 Zr; Cl to 1 Al (×2); H to 1 Al"}, "top": {"eV_against_the_top_on_the_structures_mesh": 0.0, "parting_Al1–H4_Å": 3.12, "bonded": "Al to 4 Al and 1 Zr; Cl to 1 Al; H to 1 Al"}, "after": {"eV_against_the_top_on_the_structures_mesh": -0.16, "parting_Al1–H4_Å": 3.68, "bonded": "Al to 4 Al and 1 Zr; Cl to 1 Al; H to 2 Al"}}, "at_the_top": {"bonds_to_the_slab_Å": {"Al1–Zr(s)": [2.73], "Al1–Al(s)": [2.93, 2.94, 2.95, 3.01], "Cl2–Al(s)": [2.46], "H4–Al(s)": [1.65]}, "own_bonds_Å": {"Al1–Cl2": 2.29, "Al1–Cl3": 2.16}, "bader_charge_e": -1.39, "bader_charges_e": {"Al1": 1.0, "Cl2": -0.87, "Cl3": -0.81, "H4": -0.7}, "work_function_eV": {"clean": 4.21, "with_it": 4.63}, "d_band_centre_of_the_bonded_atoms_when_clean_eV": 1.24, "largest_move_of_a_slab_atom_Å": 0.15, "wavenumbers_cm-1": "292i 39 51 64 106 147 173 187 354 423 468 1598", "structure_Å": "Al1 0.00 0.00 1.24; Cl2 0.15 -2.07 2.22; Cl3 0.25 1.41 2.86; H4 -3.11 -0.04 1.54; Zr(s) -0.16 0.14 -1.48; Al(s) -0.67 2.66 0.00; Al(s) -2.63 0.64 0.12; Al(s) 2.46 -0.40 -0.33; Al(s) 0.39 -2.54 -0.19"}}, "notes": ["No barrier was sought between the gas and its adsorbed state."], "run_times": ["a search for a fragment's poses with the learned potential PET-MAD (88 atoms): 383 s on 16 vCPUs (AMD EPYC).", "a search for a step's saddles with the learned potential PET-MAD (88 atoms): 710 s on 16 vCPUs (AMD EPYC).", "rev-vdW-DF2 search for a saddle and its ends in our DFT code, with the learned potential PET-MAD choosing the steps, 2 runs (88 atoms): 330 to 1,030 s each on 16 vCPUs (AMD EPYC, Intel Xeon).", "rev-vdW-DF2 relaxation of a slab in our DFT code (84 atoms): 34 s on 16 vCPUs (Intel Xeon).", "rev-vdW-DF2 single point on a slab in our DFT code, with a search for lower electronic states, 3 runs (84 to 88 atoms): 63 to 272 s each on 16 vCPUs (AMD EPYC, Intel Xeon).", "r²SCAN+rVV10 single point on a slab in our DFT code, with a search for lower electronic states, 2 runs (84 to 88 atoms): 99 to 128 s each on 16 vCPUs (AMD EPYC).", "optB88-vdW single point on a slab in our DFT code, with a search for lower electronic states, 2 runs (84 to 88 atoms): 56 s each on 16 vCPUs (AMD EPYC).", "RPBE single point on a slab in our DFT code, with a search for lower electronic states, 2 runs (84 to 88 atoms): 31 to 34 s each on 16 vCPUs (AMD EPYC, Intel Xeon).", "searches for saddles and their ends with a learned potential, and not DFT (88 atoms): 18 s on one shared H100.", "rev-vdW-DF2 force constants of an adsorbate by finite differences in our DFT code (88 atoms): 272 s on 16 vCPUs (AMD EPYC)."]}